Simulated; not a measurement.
{"formula": "In2SnSiP4", "space_group": "Fmm2", "property": "Mössbauer parameters", "of": {"nucleus": "119Sn"}, "method": {"name": "r²SCAN", "program": "dft", "known_error": "In our tests its isomer shifts missed 27 measured ones by 0.12 mm/s on average, and its splittings were typically a quarter off, and too large for tin(II)."}, "notes": ["The parameters are for atoms at rest. Velocities are for the γ ray of 23.87 keV. The splitting has the sign of eQVzz, for the excited level's tabulated quadrupole moment Q of −132 mb (Stone, IAEA, INDC(NDS)-0833, 2021).", "The isomer shift is against CaSnO₃ or SnO₂, from the density at the nucleus by a straight line that is fitted to the measured shifts of 27 sites. How well it ranks similar crystals hasn't been tested.", "Spin–orbit coupling is left out, which can move the gradients at and beside In and Sn. In our tests it moved some heavy elements' by next to nothing, and Bi's in Bi₂Se₃ by over half.", "The remaining notes are on the crystal's structure and ground state.", "r²SCAN puts grey tin, the reference for Sn, about 0.1 eV per atom too far below white tin, the metal (against the real difference in Mehl et al., arXiv:2010.07168). So a metal's formation energy can be about 0.1 eV too high for each Sn atom, as our fit to measured intermetallics also finds, with a wide scatter. That changes its energy above the hull only where elemental Sn is a competing phase."], "values": {"sites": {"Sn": {"isomer_shift_mm_per_s": 2.95, "quadrupole_splitting_mm_per_s": 0.49, "Vzz_1e21_V_per_m2": -5.94, "asymmetry": 0.11, "Vzz_axis": "along c"}}}, "structure": {"cell": {"a": 7.912, "b": 9.276, "c": 10.29}, "sites": [["In", "8b", 0.25, 0.25, 0], ["Sn", "4a", 0, 0, 0.2132], ["Si", "4a", 0, 0, 0.7509], ["P", "8c", 0, 0.2145, 0.6532], ["P", "8d", 0.235, 0, 0.8783]], "relaxed_in": "r²SCAN", "starting_structure": "a calculated one from the Alexandria database"}, "ground_state": {"method": "r²SCAN", "program": "dft", "energy_above_hull_meV_per_atom": 93, "magnetic_order": "none"}, "notes_on_the_results": {"notes": ["By Löwdin's projections, Sn's valence shell holds 1.66 s and 2.04 p electrons, of which the p orbital along the axis of Vzz holds 0.75 electrons, and the two across it 0.65 each on average. These counts move charge from anions to cations, so they compare only between sites with like neighbours, and to about 0.03 electron. In our tests an imbalance of under 0.2 electron followed the gradient poorly. In a few test crystals an s electron was worth about +3.6 mm/s of shift, and a p electron −0.4."]}, "run_times": {"this_property": ["r²SCAN single point with electric field gradients, 2 runs (8 atoms): 13 s (1,024 k-points) and 21 s (2,304 k-points) on 16 vCPUs (AMD EPYC).", "r²SCAN single point (8 atoms, 8×8×8 k-mesh): 36 s on 4 vCPUs (AMD EPYC).", "Together these used 11 vCPU-minutes."]}}